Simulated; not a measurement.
{"formula": "WFe2Ir", "space_group": "P4/mmm", "property": "Mössbauer parameters", "of": {"nucleus": "193Ir"}, "method": {"name": "r²SCAN", "program": "dft", "known_error": "These runs use the DFT code's usual PAW data, as the ground state did."}, "notes": ["The hyperfine field rests on the calculated magnetic order, leaves out its orbital and dipolar parts, which can be as large, and isn't given as a value. It has hardly been tested at this nucleus, and may be several times off.", "Spin–orbit coupling is left out, which can move the gradients at and beside W and Ir. In our tests it moved some heavy elements' by next to nothing, and Bi's in Bi₂Se₃ by over half.", "The gradients are those of the magnetic state, whose order, uneven filling of the orbitals or slight distortion can give a site a gradient or an asymmetry that the structure's symmetry forbids.", "The remaining notes are on the crystal's structure and ground state.", "r²SCAN puts the magnetic metals Cr, Fe and Co too low in energy beside many of their compounds, so one that has been made can seem unstable, most of all where that element is among its competing phases.", "r²SCAN can give a metal moments that are too large, or that the real one lacks, and can choose the wrong order."], "structure": {"cell": {"a": 3.846, "c": 3.558}, "sites": [["W", "1a", 0, 0, 0], ["Fe", "2e", 0, 0.5, 0.5], ["Ir", "1c", 0.5, 0.5, 0]], "relaxed_in": "r²SCAN", "starting_structure": "a calculated one from the Alexandria database"}, "values": {"sites": {"Ir": {"isomer_shift_mm_per_s": 1.29, "quadrupole_splitting_mm_per_s": 1.7, "Vzz_1e21_V_per_m2": 11.0, "asymmetry": 0, "Vzz_axis": "along c", "contact_hyperfine_field_T": null}}}, "ground_state": {"method": "r²SCAN", "program": "dft", "energy_above_hull_meV_per_atom": 144, "magnetic_order": "antiferromagnetic"}, "notes_on_the_results": {"notes": ["The parameters are for atoms at rest. Velocities are for the γ ray of 73 keV. The splitting has the sign of eQVzz, for the ground level's tabulated quadrupole moment Q of +751 mb (Stone, IAEA, INDC(NDS)-0833, 2021).", "At Ir the calculation gives a contact hyperfine field of zero.", "By Löwdin's projections in the DFT code, Ir's d orbitals hold 7.95 electrons, and dxy + dx²−y² − (dxz + dyz)/2 − dz² is −0.08, with z along the axis of Vzz. These counts move charge from anions to cations, so they compare only between sites with like neighbours, and to about 0.03 electron. A positive imbalance makes Vzz more positive, but uneven p orbitals, which aren't counted, often outweigh it.", "The isomer shift is against Ir metal, from the density at the nucleus by a straight line that is fitted to the measured shifts of 7 sites. So few sites make the known error itself unsure, and five of them are complex ions, which we calculated in salts of our own choice."]}, "run_times": {"this_property": ["r²SCAN single point with electric field gradients (4 atoms, 18,522 k-points, spin-polarised): 3.3 min on 16 vCPUs (Intel Xeon).", "r²SCAN single point with electric field gradients on a coarser k-mesh as a check (4 atoms, 7,200 k-points, spin-polarised): 4.1 min on 4 vCPUs (Intel Xeon).", "r²SCAN single point (4 atoms, 3,888 k-points, spin-polarised): 50 s on 16 vCPUs (AMD EPYC).", "Together these used 83 vCPU-minutes."]}}